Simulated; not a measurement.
{"material": "Sb(0001) on SiO₂(0001) (quartz structure)", "family": "metal films on oxides and halides", "design": {"metal": "Sb(0001)", "substrate": "SiO2(0001)"}, "interface": "Sb(0001) on SiO₂(0001) (quartz structure)", "metal_structure": "α-arsenic", "model": "A clean film on a clean face, at 0 K. It is strained to a common cell with at least six of its atoms to a layer, and never to a smaller one or a multiple of that, even where the two lattices match, so it usually meets the face at many different sites. The work of adhesion is the work to part them, or twice the metal's surface energy if that is less. The contact angle follows from it by the Young–Dupré equation.", "method": "r²SCAN+rVV10 with PAW, in the DFT code. The learned potential PET-MAD searched for the face's reconstruction and the film's placing, and DFT relaxed the lowest that it found, with the ceramic's lower half held and the film's outer layers rigid. There is no dipole correction. Each material's crystal, the ceramic's surface energy and the metal's were calculated once beforehand, and aren't among this design's timed runs. The crystals are from the DFT code, and a surface energy whose method isn't given above is from the DFT code.", "check_against_measurements": {"summary": "The work of adhesion was compared with published wetting, mostly read at second hand (Harding 1970, Ogino 1973, Li 1992, Gladkikh 2015, and others). Nearly all is of liquid drops, whose works were divided by 0.78, the median ratio of the liquids' measured tensions to the calculated surface energies. On 46 pairs, changes were 0.73 J/m² off, against 0.84 for predicting none, but changes of substrate alone were no better than predicting none, and Fe, Co and Ni on silica came out about 1 J/m² too low. So the least change is supported only for a change of metal. A single contact angle, fitted to all pairs, does better, at 0.60. Pairs that reacted in the laboratory were left out, though some are allowed here, such as Ti on MgO. The angle was not scored, and the height and the barrier are unchecked. Three pairs that were found later, on Y₂O₃ and BaTiO₃, were missed by 0.4 to 0.6 J/m², and leave those figures nearly as they are. Only 16 of the listed crystals were compared, so the rest are unchecked, as are films of Sb, Bi and compounds.", "properties": {"work of adhesion": {"bar": "missed, with an error in a change of 0.73 J/m² where at most 0.45 was allowed, and 73% of signs right where 80% were needed", "least_change_taken_as_resolved": "0.8 J/m²"}}, "failed": {"a work of adhesion's change between two substrates": "an error in a change of 0.68 J/m², against a bar of 0.45 and 0.60 for predicting no change"}}, "work_of_adhesion_J_per_m2": 0.19, "work_to_part_J_per_m2": 0.19, "work_to_part_before_sides_relax_J_per_m2": 0.19, "work_to_part_by_PET_MAD_J_per_m2": 0.12, "given_back_as_sides_relax_J_per_m2": {"film": 0.0, "ceramic": 0.0}, "contact_angle_degrees": 112, "metal_surface_energy_J_per_m2": 0.3, "ceramic_surface_energy_mean_of_both_faces_J_per_m2": 0.79, "first_layer_above_highest_ceramic_atom_angstrom": 3.38, "first_layer_to_nearest_ceramic_atom": {"Sb–O": {"least_angstrom": 3.52, "mean_angstrom": 3.66, "film_atoms": 9, "film_atoms_near_the_least": 9, "near_means_within_angstrom": 0.35}, "Sb–Si": {"least_angstrom": 4.1, "mean_angstrom": 4.27, "film_atoms": 9, "film_atoms_near_the_least": 7, "near_means_within_angstrom": 0.35}}, "in_the_top_angstrom_of_a_cell_of_the_bare_face": "3 O and 2 Si", "area_angstrom2": 143.9, "film_principal_strains": [-0.007, -0.007], "angle_as_laid_between_film_shortest_in_plane_bond_and_face_shortest_repeat_degrees": 19.1, "k_mesh": [2, 2, 1], "electron_barrier_with_HSE06_edges_eV": 2.26, "ceramic_HSE06_gap_on_its_mesh_eV": 7.91, "barrier_range_over_the_middle_atoms_eV": 0.11, "barrier_definition": "The bulk's HSE06 conduction edge, lined up on the electrostatic potential at the slab's middle atoms, less the slab's r²SCAN+rVV10 Fermi level. The range is the span of those atoms' line-ups. That span is between single sites of a thin, relaxed slab, and isn't the mean's error. In 173 test designs the innermost atoms alone moved the mean by at most about 0.25 eV.", "crystals": ["Sb is indexed in R-3m, with a = 4.328 Å, c = 11.344 Å, as DFT relaxed it. It started from the Crystallography Open Database's entry 9009655, which PET-MAD relaxed first."], "structure_relaxed_by_PET_MAD": {"cell_angstrom": [[2.436, -12.66, 0.0], [12.182, -4.22, 0.0], [0.0, 0.0, 37.314]], "elements": ["O", "O", "O", "O", "O", "O", "O", "Si", "Si", "Si", "Si", "Si", "Si", "Si", "O", "O", "O", "O", "O", "O", "O", "O", "O", "O", "O", "O", "O", "O", "Si", "Si", "Si", "Si", "Si", "Si", "Si", "O", "O", "O", "O", "O", "O", "O", "O", "O", "O", "O", "O", "O", "O", "Si", "Si", "Si", "Si", "Si", "Si", "Si", "O", "O", "O", "O", "O", "O", "O", "O", "O", "O", "O", "O", "O", "O", "Si", "Si", "Si", "Si", "Si", "Si", "Si", "O", "O", "O", "O", "O", "O", "O", "O", "O", "O", "O", "O", "O", "O", "Si", "Si", "Si", "Si", "Si", "Si", "Si", "O", "O", "O", "O", "O", "O", "O", "O", "O", "O", "O", "O", "O", "O", "Si", "Si", "Si", "Si", "Si", "Si", "Si", "O", "O", "O", "O", "O", "O", "O", "O", "O", "O", "O", "O", "O", "O", "Si", "Si", "Si", "Si", "Si", "Si", "Si", "O", "O", "O", "O", "O", "O", "O", "O", "O", "O", "O", "O", "O", "O", "Si", "Si", "Si", "Si", "Si", "Si", "Si", "O", "O", "O", "O", "O", "O", "O", "O", "O", "O", "O", "O", "O", "O", "Si", "Si", "Si", "Si", "Si", "Si", "Si", "O", "O", "O", "O", "O", "O", "O", "Sb", "Sb", "Sb", "Sb", "Sb", "Sb", "Sb", "Sb", "Sb", "Sb", "Sb", "Sb", "Sb", "Sb", "Sb", "Sb", "Sb", "Sb", "Sb", "Sb", "Sb", "Sb", "Sb", "Sb", "Sb", "Sb", "Sb", "Sb", "Sb", "Sb", "Sb", "Sb", "Sb", "Sb", "Sb", "Sb", "Sb", "Sb", "Sb", "Sb", "Sb", "Sb", "Sb", "Sb", "Sb", "Sb", "Sb", "Sb", "Sb", "Sb", "Sb", "Sb", "Sb", "Sb"], "positions_angstrom": [[11.592, -14.593, 5.584], [4.283, -1.933, 5.584], [9.156, -10.373, 5.584], [4.283, -10.373, 5.584], [6.72, -6.153, 5.584], [1.847, -6.153, 5.584], [11.592, -6.153, 5.584], [11.003, -13.206, 6.124], [6.13, -13.206, 6.124], [8.566, -8.987, 6.124], [3.694, -8.987, 6.124], [6.13, -4.767, 6.124], [1.257, -4.767, 6.124], [11.003, -4.767, 6.124], [7.093, -11.983, 5.731], [14.402, -16.203, 5.731], [4.657, -7.763, 5.731], [11.966, -11.983, 5.731], [2.22, -3.543, 5.731], [9.53, -7.763, 5.731], [7.093, -3.543, 5.731], [9.54, -12.94, 5.5], [4.667, -12.94, 5.5], [7.104, -8.72, 5.5], [2.231, -8.72, 5.5], [4.667, -4.5, 5.5], [11.976, -8.72, 5.5], [9.54, -4.5, 5.5], [8.628, -11.783, 6.151], [3.755, -11.783, 6.151], [6.191, -7.563, 6.151], [13.5, -11.783, 6.151], [3.755, -3.343, 6.151], [11.064, -7.563, 6.151], [8.628, -3.343, 6.151], [8.422, -9.103, 7.738], [3.549, -9.103, 7.738], [5.986, -4.883, 7.738], [1.113, -4.883, 7.738], [5.986, -13.323, 7.738], [10.858, -4.883, 7.738], [10.858, -13.323, 7.738], [8.759, -11.835, 7.778], [3.887, -11.835, 7.778], [6.323, -7.615, 7.778], [13.632, -11.835, 7.778], [3.887, -3.395, 7.778], [11.196, -7.615, 7.778], [8.759, -3.395, 7.778], [9.679, -12.791, 8.711], [4.807, -12.791, 8.711], [7.243, -8.571, 8.711], [2.37, -8.571, 8.711], [4.807, -4.351, 8.711], [12.116, -8.571, 8.711], [9.679, -4.351, 8.711], [6.28, -9.734, 9.27], [13.589, -13.954, 9.27], [3.844, -5.514, 9.27], [11.153, -9.734, 9.27], [1.407, -1.294, 9.27], [8.716, -5.514, 9.27], [8.716, -13.954, 9.27], [10.385, -12.103, 9.984], [5.512, -12.103, 9.984], [7.949, -7.883, 9.984], [3.076, -7.883, 9.984], [5.512, -3.663, 9.984], [12.821, -7.883, 9.984], [10.385, -3.663, 9.984], [11.044, -10.738, 10.525], [6.171, -10.738, 10.525], [8.608, -6.518, 10.525], [3.735, -6.518, 10.525], [6.171, -2.298, 10.525], [1.298, -2.298, 10.525], [13.48, -14.958, 10.525], [7.65, -10.957, 11.128], [2.777, -10.957, 11.128], [5.214, -6.737, 11.128], [12.523, -10.957, 11.128], [2.777, -2.517, 11.128], [10.086, -6.737, 11.128], [10.086, -15.177, 11.128], [10.094, -10.173, 11.708], [5.222, -10.173, 11.708], [7.658, -5.953, 11.708], [2.785, -5.953, 11.708], [7.658, -14.393, 11.708], [0.349, -1.733, 11.708], [12.531, -14.393, 11.708], [8.615, -10.398, 12.306], [3.742, -10.398, 12.306], [6.178, -6.179, 12.306], [1.306, -6.179, 12.306], [3.742, -1.959, 12.306], [11.051, -6.179, 12.306], [11.051, -14.618, 12.306], [8.12, -9.001, 12.948], [3.248, -9.002, 12.95], [5.681, -4.78, 12.944], [12.992, -9.005, 12.956], [5.684, -13.218, 12.942], [10.556, -4.783, 12.951], [10.56, -13.218, 12.945], [8.628, -11.52, 13.483], [3.754, -11.521, 13.482], [6.19, -7.298, 13.483], [13.5, -11.524, 13.48], [3.754, -3.077, 13.484], [11.06, -7.304, 13.479], [8.625, -3.08, 13.481], [9.567, -12.674, 14.096], [4.693, -12.674, 14.095], [7.127, -8.453, 14.098], [2.256, -8.454, 14.101], [4.69, -4.233, 14.096], [11.996, -8.454, 14.103], [9.56, -4.234, 14.1], [6.274, -9.702, 14.659], [13.597, -13.927, 14.676], [3.834, -5.478, 14.659], [11.148, -9.703, 14.675], [1.412, -1.268, 14.66], [8.708, -5.483, 14.666], [8.722, -13.93, 14.655], [10.348, -12.066, 15.378], [5.478, -12.065, 15.373], [7.906, -7.842, 15.38], [3.039, -7.838, 15.377], [5.477, -3.626, 15.374], [12.77, -7.836, 15.383], [10.338, -3.622, 15.38], [10.884, -10.659, 15.934], [6.01, -10.653, 15.92], [8.449, -6.434, 15.928], [3.576, -6.427, 15.922], [6.018, -2.217, 15.918], [1.145, -2.212, 15.926], [13.324, -14.88, 15.934], [7.285, -10.973, 16.882], [2.41, -11.011, 16.896], [4.859, -6.75, 16.873], [12.157, -10.991, 16.896], [2.421, -2.561, 16.878], [9.729, -6.768, 16.88], [7.293, -2.55, 16.878], [9.841, -9.903, 16.926], [4.962, -9.896, 16.905], [7.415, -5.671, 16.925], [2.533, -5.667, 16.913], [7.412, -14.108, 16.901], [12.302, -5.65, 16.918], [12.29, -14.11, 16.925], [7.395, -11.056, 18.497], [2.523, -11.065, 18.512], [4.97, -6.841, 18.487], [12.27, -11.062, 18.512], [2.532, -2.63, 18.494], [9.842, -6.843, 18.495], [7.399, -2.621, 18.494], [5.942, -10.831, 19.171], [13.256, -15.051, 19.19], [3.515, -6.624, 19.157], [10.822, -10.829, 19.192], [1.08, -2.4, 19.168], [8.397, -6.609, 19.182], [5.945, -2.39, 19.16], [7.977, -12.485, 18.942], [3.104, -12.487, 18.986], [5.548, -8.27, 18.935], [12.849, -12.488, 18.97], [3.111, -4.054, 18.961], [10.417, -8.27, 18.954], [7.975, -4.044, 18.966], [7.419, -13.928, 18.505], [12.303, -5.489, 18.524], [4.978, -9.712, 18.508], [12.293, -13.931, 18.529], [2.548, -5.496, 18.518], [9.854, -9.715, 18.529], [7.425, -5.492, 18.529], [3.486, -9.899, 19.067], [10.797, -14.124, 19.075], [13.241, -9.91, 19.086], [8.36, -9.905, 19.087], [10.808, -5.69, 19.072], [5.933, -5.694, 19.087], [3.492, -1.467, 19.066], [20.843, -20.204, 22.579], [16.777, -18.788, 22.591], [24.896, -21.588, 22.57], [20.026, -15.975, 22.586], [15.964, -14.573, 22.582], [24.086, -17.375, 22.579], [21.633, -24.418, 22.564], [17.584, -22.999, 22.596], [25.729, -25.817, 22.569], [19.22, -18.321, 24.095], [15.144, -16.912, 24.097], [23.275, -19.721, 24.095], [18.401, -14.097, 24.094], [14.341, -12.693, 24.098], [22.465, -15.492, 24.088], [20.03, -22.546, 24.1], [15.964, -21.123, 24.109], [24.082, -23.941, 24.065], [22.465, -22.071, 26.522], [18.404, -20.665, 26.522], [14.344, -19.258, 26.522], [21.653, -17.851, 26.522], [17.592, -16.445, 26.522], [13.532, -15.038, 26.522], [20.841, -13.631, 26.522], [16.78, -12.225, 26.522], [12.719, -10.818, 26.522], [20.841, -20.196, 28.033], [16.78, -18.789, 28.033], [24.901, -21.602, 28.033], [20.029, -15.976, 28.033], [15.968, -14.569, 28.033], [24.089, -17.382, 28.033], [21.653, -24.416, 28.033], [17.592, -23.009, 28.033], [25.714, -25.822, 28.033], [19.216, -18.32, 30.304], [15.156, -16.914, 30.304], [23.277, -19.727, 30.304], [18.404, -14.1, 30.304], [14.344, -12.694, 30.304], [22.465, -15.507, 30.304], [20.029, -22.54, 30.304], [15.968, -21.134, 30.304], [24.089, -23.947, 30.304], [22.465, -22.071, 31.814], [18.404, -20.665, 31.814], [14.344, -19.258, 31.814], [21.653, -17.851, 31.814], [17.592, -16.445, 31.814], [13.532, -15.038, 31.814], [20.841, -13.631, 31.814], [16.78, -12.225, 31.814], [12.719, -10.818, 31.814]]}, "structure_relaxed_by_DFT": {"cell_angstrom": [[2.436, -12.66, 0.0], [12.182, -4.22, 0.0], [0.0, 0.0, 37.314]], "elements": ["O", "O", "O", "O", "O", "O", "O", "Si", "Si", "Si", "Si", "Si", "Si", "Si", "O", "O", "O", "O", "O", "O", "O", "O", "O", "O", "O", "O", "O", "O", "Si", "Si", "Si", "Si", "Si", "Si", "Si", "O", "O", "O", "O", "O", "O", "O", "O", "O", "O", "O", "O", "O", "O", "Si", "Si", "Si", "Si", "Si", "Si", "Si", "O", "O", "O", "O", "O", "O", "O", "O", "O", "O", "O", "O", "O", "O", "Si", "Si", "Si", "Si", "Si", "Si", "Si", "O", "O", "O", "O", "O", "O", "O", "O", "O", "O", "O", "O", "O", "O", "Si", "Si", "Si", "Si", "Si", "Si", "Si", "O", "O", "O", "O", "O", "O", "O", "O", "O", "O", "O", "O", "O", "O", "Si", "Si", "Si", "Si", "Si", "Si", "Si", "O", "O", "O", "O", "O", "O", "O", "O", "O", "O", "O", "O", "O", "O", "Si", "Si", "Si", "Si", "Si", "Si", "Si", "O", "O", "O", "O", "O", "O", "O", "O", "O", "O", "O", "O", "O", "O", "Si", "Si", "Si", "Si", "Si", "Si", "Si", "O", "O", "O", "O", "O", "O", "O", "O", "O", "O", "O", "O", "O", "O", "Si", "Si", "Si", "Si", "Si", "Si", "Si", "O", "O", "O", "O", "O", "O", "O", "Sb", "Sb", "Sb", "Sb", "Sb", "Sb", "Sb", "Sb", "Sb", "Sb", "Sb", "Sb", "Sb", "Sb", "Sb", "Sb", "Sb", "Sb", "Sb", "Sb", "Sb", "Sb", "Sb", "Sb", "Sb", "Sb", "Sb", "Sb", "Sb", "Sb", "Sb", "Sb", "Sb", "Sb", "Sb", "Sb", "Sb", "Sb", "Sb", "Sb", "Sb", "Sb", "Sb", "Sb", "Sb", "Sb", "Sb", "Sb", "Sb", "Sb", "Sb", "Sb", "Sb", "Sb"], "positions_angstrom": [[11.592, -14.593, 5.584], [4.283, -1.933, 5.584], [9.156, -10.373, 5.584], [4.283, -10.373, 5.584], [6.72, -6.153, 5.584], [1.847, -6.153, 5.584], [11.592, -6.153, 5.584], [11.003, -13.206, 6.124], [6.13, -13.206, 6.124], [8.566, -8.987, 6.124], [3.694, -8.987, 6.124], [6.13, -4.767, 6.124], [1.257, -4.767, 6.124], [11.003, -4.767, 6.124], [7.093, -11.983, 5.731], [14.402, -16.203, 5.731], [4.657, -7.763, 5.731], [11.966, -11.983, 5.731], [2.22, -3.543, 5.731], [9.53, -7.763, 5.731], [7.093, -3.543, 5.731], [9.54, -12.94, 5.5], [4.667, -12.94, 5.5], [7.104, -8.72, 5.5], [2.231, -8.72, 5.5], [4.667, -4.5, 5.5], [11.976, -8.72, 5.5], [9.54, -4.5, 5.5], [8.628, -11.783, 6.151], [3.755, -11.783, 6.151], [6.191, -7.563, 6.151], [13.5, -11.783, 6.151], [3.755, -3.343, 6.151], [11.064, -7.563, 6.151], [8.628, -3.343, 6.151], [8.422, -9.103, 7.738], [3.549, -9.103, 7.738], [5.986, -4.883, 7.738], [1.113, -4.883, 7.738], [5.986, -13.323, 7.738], [10.858, -4.883, 7.738], [10.858, -13.323, 7.738], [8.759, -11.835, 7.778], [3.887, -11.835, 7.778], [6.323, -7.615, 7.778], [13.632, -11.835, 7.778], [3.887, -3.395, 7.778], [11.196, -7.615, 7.778], [8.759, -3.395, 7.778], [9.679, -12.791, 8.711], [4.807, -12.791, 8.711], [7.243, -8.571, 8.711], [2.37, -8.571, 8.711], [4.807, -4.351, 8.711], [12.116, -8.571, 8.711], [9.679, -4.351, 8.711], [6.28, -9.734, 9.27], [13.589, -13.954, 9.27], [3.844, -5.514, 9.27], [11.153, -9.734, 9.27], [1.407, -1.294, 9.27], [8.716, -5.514, 9.27], [8.716, -13.954, 9.27], [10.385, -12.103, 9.984], [5.512, -12.103, 9.984], [7.949, -7.883, 9.984], [3.076, -7.883, 9.984], [5.512, -3.663, 9.984], [12.821, -7.883, 9.984], [10.385, -3.663, 9.984], [11.044, -10.738, 10.525], [6.171, -10.738, 10.525], [8.608, -6.518, 10.525], [3.735, -6.518, 10.525], [6.171, -2.298, 10.525], [1.298, -2.298, 10.525], [13.48, -14.958, 10.525], [7.65, -10.957, 11.128], [2.777, -10.957, 11.128], [5.214, -6.737, 11.128], [12.523, -10.957, 11.128], [2.777, -2.517, 11.128], [10.086, -6.737, 11.128], [10.086, -15.177, 11.128], [10.094, -10.173, 11.708], [5.222, -10.173, 11.708], [7.658, -5.953, 11.708], [2.785, -5.953, 11.708], [7.658, -14.393, 11.708], [0.349, -1.733, 11.708], [12.531, -14.393, 11.708], [8.615, -10.398, 12.306], [3.742, -10.398, 12.306], [6.178, -6.179, 12.306], [1.306, -6.179, 12.306], [3.742, -1.959, 12.306], [11.051, -6.179, 12.306], [11.051, -14.618, 12.306], [8.121, -8.99, 12.924], [3.246, -8.995, 12.931], [5.681, -4.771, 12.921], [12.991, -8.994, 12.93], [5.687, -13.209, 12.92], [10.556, -4.772, 12.927], [10.561, -13.208, 12.922], [8.624, -11.521, 13.475], [3.75, -11.524, 13.473], [6.185, -7.301, 13.474], [13.494, -11.525, 13.473], [3.749, -3.08, 13.476], [11.056, -7.304, 13.473], [8.619, -3.082, 13.473], [9.566, -12.678, 14.085], [4.694, -12.68, 14.084], [7.125, -8.458, 14.086], [2.25, -8.46, 14.093], [4.688, -4.239, 14.084], [11.995, -8.46, 14.091], [9.558, -4.24, 14.087], [6.276, -9.722, 14.611], [13.588, -13.942, 14.632], [3.835, -5.498, 14.614], [11.147, -9.72, 14.627], [1.418, -1.288, 14.615], [8.707, -5.502, 14.615], [8.722, -13.946, 14.609], [10.356, -12.077, 15.355], [5.486, -12.076, 15.352], [7.91, -7.854, 15.357], [3.039, -7.848, 15.359], [5.486, -3.639, 15.35], [12.782, -7.851, 15.359], [10.343, -3.635, 15.358], [10.892, -10.662, 15.908], [6.02, -10.657, 15.895], [8.455, -6.439, 15.899], [3.583, -6.433, 15.9], [6.025, -2.222, 15.891], [1.156, -2.221, 15.901], [13.326, -14.885, 15.911], [7.306, -10.962, 16.833], [2.426, -11.003, 16.845], [4.88, -6.75, 16.822], [12.18, -10.978, 16.842], [2.44, -2.558, 16.833], [9.748, -6.76, 16.824], [7.311, -2.539, 16.828], [9.846, -9.902, 16.879], [4.97, -9.892, 16.857], [7.42, -5.666, 16.874], [2.545, -5.66, 16.872], [7.411, -14.108, 16.848], [12.307, -5.651, 16.866], [12.29, -14.115, 16.886], [7.416, -11.053, 18.458], [2.542, -11.062, 18.47], [4.992, -6.842, 18.446], [12.293, -11.059, 18.468], [2.549, -2.627, 18.459], [9.861, -6.84, 18.449], [7.416, -2.617, 18.454], [5.952, -10.847, 19.1], [13.268, -15.064, 19.13], [3.528, -6.641, 19.088], [10.834, -10.847, 19.121], [1.084, -2.415, 19.098], [8.407, -6.621, 19.108], [5.95, -2.403, 19.086], [8.015, -12.485, 18.859], [3.141, -12.485, 18.909], [5.585, -8.27, 18.867], [12.89, -12.486, 18.89], [3.145, -4.05, 18.9], [10.453, -8.267, 18.874], [8.01, -4.042, 18.891], [7.431, -13.926, 18.46], [12.318, -5.486, 18.481], [4.996, -9.711, 18.469], [12.308, -13.931, 18.499], [2.568, -5.494, 18.487], [9.872, -9.715, 18.491], [7.441, -5.489, 18.488], [3.495, -9.878, 18.998], [10.805, -14.111, 19.023], [13.253, -9.896, 19.028], [8.374, -9.892, 19.031], [10.817, -5.672, 19.004], [5.943, -5.679, 19.023], [3.5, -1.448, 19.003], [20.847, -20.214, 22.51], [16.791, -18.793, 22.521], [24.905, -21.594, 22.49], [20.035, -15.98, 22.505], [15.975, -14.576, 22.522], [24.098, -17.385, 22.508], [21.65, -24.427, 22.489], [17.591, -23.004, 22.529], [25.731, -25.821, 22.496], [19.228, -18.323, 24.036], [15.152, -16.918, 24.039], [23.281, -19.728, 24.032], [18.413, -14.102, 24.036], [14.344, -12.696, 24.042], [22.471, -15.501, 24.024], [20.037, -22.551, 24.041], [15.966, -21.127, 24.051], [24.089, -23.944, 24.01], [22.463, -22.067, 26.375], [18.403, -20.66, 26.375], [14.342, -19.253, 26.375], [21.651, -17.847, 26.375], [17.591, -16.44, 26.375], [13.53, -15.034, 26.375], [20.839, -13.627, 26.375], [16.778, -12.22, 26.375], [12.718, -10.814, 26.375], [20.839, -20.191, 27.886], [16.778, -18.784, 27.886], [24.9, -21.598, 27.886], [20.027, -15.971, 27.886], [15.966, -14.565, 27.886], [24.088, -17.378, 27.886], [21.651, -24.411, 27.886], [17.591, -23.004, 27.886], [25.712, -25.818, 27.886], [19.215, -18.316, 30.157], [15.154, -16.909, 30.157], [23.276, -19.722, 30.157], [18.403, -14.096, 30.157], [14.342, -12.689, 30.157], [22.463, -15.502, 30.157], [20.027, -22.536, 30.157], [15.966, -21.129, 30.157], [24.088, -23.942, 30.157], [22.463, -22.067, 31.667], [18.403, -20.66, 31.667], [14.342, -19.253, 31.667], [21.651, -17.847, 31.667], [17.591, -16.44, 31.667], [13.53, -15.034, 31.667], [20.839, -13.627, 31.667], [16.778, -12.22, 31.667], [12.718, -10.814, 31.667]]}, "run_times": ["search of a film's placings with PET-MAD (243 atoms): 101 s on 16 vCPUs (Intel Xeon).", "r²SCAN+rVV10 relaxation of a slab, 5 runs (54 to 243 atoms): 37 to 570 s each on 16 vCPUs (AMD EPYC, Intel Xeon).", "r²SCAN+rVV10 relaxation of a joined cell (243 atoms): 274 s on 32 vCPUs (AMD EPYC).", "r²SCAN+rVV10 relaxation of a bare slab, 2 runs (189 atoms): 194 to 230 s each on 16 vCPUs (AMD EPYC).", "r²SCAN+rVV10 relaxation of a bare film in the DFT code, 2 runs (54 atoms): 52 s each on 16 vCPUs (AMD EPYC).", "r²SCAN+rVV10 single point of a crystal (9 atoms): 11 s on 16 vCPUs (Intel Xeon).", "HSE06 single point of a crystal (9 atoms): 10 s on 16 vCPUs (AMD EPYC).", "r²SCAN+rVV10 single point of a joined cell (243 atoms): 59 s on 32 vCPUs (AMD EPYC)."]}